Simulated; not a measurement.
{"formula": "Mn2SnF6", "space_group": "C2/m", "property": "relaxed structure and formation energy", "method": {"name": "r²SCAN+U (U = 1.7 eV on Mn)", "program": "dft", "known_error": "On oxides and halides with a U in our tests, it missed measured formation enthalpies by 0.03 eV per atom and volumes by 1% on average. Its competing phases and elements may have used any of our builds. Put on one zero, their energies agreed within 0.13 meV per atom in nine of ten, but about one magnetic run in fifty ended in another state."}, "notes": ["A learned potential took the relaxation's first steps, and DFT finished it. No distortion of lower symmetry was looked for, except any that an order of spins or orbitals brings, so the crystal may be unstable against one.", "The values with spin–orbit coupling rest on a further run, with no atom moved and the spins started along c. All the others leave it out.", "The hull is built from a list of measured and predicted phases of these elements, in the same method. Most of those were relaxed by a learned potential and then loosely by DFT, which in a few left the potential's cell as it was.", "The energies of the metals with a U, and of O₂, F₂ and Cl₂, each have a shift that is fitted to measured formation enthalpies.", "In our tests on fluorides of Cr and Co, the method favoured the metal's higher valence by about 0.2 eV per metal atom, which bears on the energy above the hull.", "A label such as F1 counts that element's sites, in the structure's order.", "The formation energy is relative to Mn's fitted energy, grey Sn and F₂'s fitted energy.", "Our list of phases has no other structure of this formula, so none was compared.", "Its gap is called direct or indirect in the zone of the magnetic cell, which is twice as large as the crystal's primitive cell and folds its bands.", "In our tests on five chlorides and bromides, the gap in r²SCAN with a U was up to 1.5 eV too narrow. We have tested no fluoride, whose gap may be several eV too narrow.", "r²SCAN+U can choose the wrong magnetic order, or give one to a crystal that really has none."], "values": {"formation_energy_eV_per_atom": -2.701, "energy_above_hull_meV_per_atom": 75, "band_gap_eV": 3.23, "gap_is_direct": false, "least_direct_gap_eV": 3.26, "density_g_per_cm3": 4.0, "volume_Å3_per_atom": 15.79, "magnetic_order": "antiferromagnetic", "kind_of_order_is_decided_in_this_method": true, "net_moment_μB_per_formula_unit": 0.0, "formation_energy_with_spin_orbit_eV_per_atom": -2.696, "band_gap_with_spin_orbit_eV": 3.19, "dimensions_of_bonding": 3, "is_polar": false, "nearest_neighbours_Å": {"Mn–F": 2.07, "Sn–F": 2.39}, "neighbours": {"Mn": "6 F at 2.07 to 2.23 Å [MnF₆ octahedron, angles 77 to 104°]", "Sn": "6 F (2 at 2.39 and 4 at 2.47 Å) [SnF₆ octahedron, angles 69 to 111°]", "F1": "2 Mn at 2.09 and 2.15 Å (102° apart) and 1 Sn at 2.39 Å", "F2": "3 Mn (2 at 2.10 and 1 at 2.23 Å)", "F3": "1 Mn at 2.07 Å and 2 Sn at 2.47 Å"}, "shortest_distances_of_other_pairs_Å": {"Mn–Mn": 3.31, "Mn–Sn": 3.88}, "lowest_mixture_of_other_formulas": [{"formula": "MnF2", "space_group": "P4_2/mnm", "share_of_atoms": 0.667, "formation_energy_eV_per_atom": -2.953, "structure_is_from": "the Materials Project"}, {"formula": "SnF2", "space_group": "Pbcn", "share_of_atoms": 0.333, "formation_energy_eV_per_atom": -2.42, "structure_is_from": "our own calculations"}], "energy_above_that_mixture_meV_per_atom": 75}, "structure": {"cell": {"a": 10.72, "b": 4.071, "c": 7.419, "beta": 118.6}, "sites": [["Mn", "4i", 0.1752, 0, 0.6052], ["Sn", "2a", 0, 0, 0], ["F", "4i", 0.0141, 0, 0.6881], ["F", "4i", 0.2821, 0, 0.4108], ["F", "4i", 0.352, 0, 0.8933]], "relaxed_in": "r²SCAN+U (U = 1.7 eV on Mn)", "before_relaxation": {"source": "a calculated one from the Alexandria database", "space_group": "C2/m", "cell": {"a": 10.791, "b": 4.119, "c": 7.508, "beta": 117.98}, "sites": [["Mn", "4i", 0.1752, 0, 0.6046], ["Sn", "2a", 0, 0, 0], ["F", "4i", 0.0136, 0, 0.6887], ["F", "4i", 0.2855, 0, 0.4138], ["F", "4i", 0.3519, 0, 0.8911]]}}, "notes_on_the_results": {"notes": ["Through its 6 F, Mn shares edges with 3 Mn, and corners with 2 Mn (Mn–F–Mn 151°) and 4 Sn. Through its 6 F, Sn shares edges with 2 Sn, and corners with 8 Mn.", "The SnF₂ in the mixture lies 4 meV per atom below a measured form, which is in space group C2/c (COD 1523455).", "Occupations of the d shells' natural orbitals, out of 1 for each spin, with U = 1.7 eV on Mn: Mn, majority 1.00 × 3, 0.99 × 2 and minority 0.07, 0.06, 0.03, 0.02 × 2."]}, "run_times": {"relaxation_and_ground_state": ["The learned potential PET-OMat, first guess at the structure, which DFT may not use (9 atoms): 12 s on 4 vCPUs (AMD EPYC).", "r²SCAN+U single point, 13 runs (spin-polarised): from 10 s (9 atoms, 72 k-points, light settings) to 15 s (18 atoms, 36 k-points, light settings) on 4 vCPUs (AMD EPYC), summing to 2.6 min.", "r²SCAN+U single point, 7 runs (spin-polarised): from 7 s (18 atoms, 50 k-points, light settings) to 16 s (18 atoms, 144 k-points) on 16 vCPUs (AMD EPYC), summing to 64 s.", "r²SCAN+U relaxation (9 atoms, 72 k-points, spin-polarised, 5 steps): 11 s on 16 vCPUs (AMD EPYC).", "r²SCAN+U single point with band energies, 4 runs (18 atoms, spin-polarised): from 10 s (24 k-points, bands at 13 k-points) to 33 s (144 k-points, bands at 100 k-points) on 16 vCPUs (AMD EPYC), summing to 81 s.", "r²SCAN+U+SOC single point with band energies (18 atoms, 24 k-points, bands at 13 k-points): 23 s on 16 vCPUs (AMD EPYC).", "Together these used 59 vCPU-minutes."]}}